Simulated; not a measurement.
{"formula": "Ti4ZnC2S", "space_group": "P-6m2", "property": "orbital make-up of the electronic states", "method": {"name": "r²SCAN, with Löwdin's projections of the states", "program": "our DFT code", "known_error": "In our tests on 61 crystals, our DFT code and VASP agreed within 0.05 eV on a centre and 1 point on a share nine times in ten, but another choice of orbitals often changes a share by 10 to 60% of itself, and typically moves a centre by 0.1 eV, or by 0.3 for an early metal's d and 0.7 for a metal's p."}, "notes": ["Our DFT code projects the states on free atoms' orbitals, made orthogonal by Löwdin's method, and our own script averages over energy, so counts and shares are approximate.", "A shell's centre is the mean energy of the middle 80% of its filled states, over all its element's atoms, and its marks are the means around their 10% and 90% points. Its count includes its share of the bonds, so a formally empty shell has one too.", "In our tests against measurement (in arXiv:1505.05245 and arXiv:2007.11150), r²SCAN put the d states of Zn and Cd 1.6 to 3.2 eV too high.", "Energies are from the Fermi level, and states are counted down to −17 eV. A shell may have gaps between its marks, so its centre is a mean and needn't be a level. Weight in a distant band can pull a mark far out, and the centre too.", "Densities of states are of both spins, and are converged to about 5%, except beside narrow peaks and in dips. Those at the Fermi level are averaged over about 0.1 eV, so beside a steep edge they take in its tail.", "The rest of the states lies in shells that aren't named, such as most elements' outer s, or in no orbital, as between the atoms. Most metals' empty p shells aren't projected on, so their neighbours' counts and shares take in part of that weight."], "values": {"filled_shells": {"Ti 3d": {"electrons_per_atom": 2.9, "centre_eV": -2.51, "lower_mark_eV": -7.2, "upper_mark_eV": -0.3}, "Zn 3d": {"electrons_per_atom": 10.0, "centre_eV": -6.75, "lower_mark_eV": -6.9, "upper_mark_eV": -6.6}, "C 2p": {"electrons_per_atom": 3.4, "centre_eV": -3.44, "lower_mark_eV": -4.9, "upper_mark_eV": -2.5}, "S 3p": {"electrons_per_atom": 4.6, "centre_eV": -5.05, "lower_mark_eV": -7.0, "upper_mark_eV": -2.6}}, "states_at_the_fermi_level_per_eV_per_atom": 0.37, "mean_states_per_eV_per_atom_in_ranges_from_the_fermi_level": {"−1.5 to 0 eV": 0.5, "−0.3 to 0 eV": 0.67, "0 to 0.3 eV": 0.33, "0 to 1.5 eV": 0.47}, "shares_at_the_fermi_level_percent": {"Ti 3d": 80, "C 2p": 4, "S 3p": 1, "the rest": 15}, "states_at_the_fermi_level_per_eV_per_atom_of_its_element": {"Ti 3d": 0.58, "Zn 3d": 0.013, "C 2p": 0.053, "S 3p": 0.036}}, "structure": {"cell": {"a": 3.126, "c": 12.418}, "sites": [["Ti", "2g", 0, 0, 0.3625], ["Ti", "2h", "1/3", "2/3", 0.18], ["Zn", "1a", 0, 0, 0], ["C", "2i", "2/3", "1/3", 0.2688], ["S", "1d", "1/3", "2/3", 0.5]], "relaxed_in": "r²SCAN", "starting_structure": "a calculated one from the Open Quantum Materials Database"}, "ground_state": {"method": "r²SCAN", "program": "our DFT code", "energy_above_hull_meV_per_atom": 40, "magnetic_order": "none"}, "notes_on_the_results": {"notes": ["Within 1.5 eV of the Fermi level the density of states, per eV and atom and averaged over about 0.1 eV, is highest (0.88) at −0.75 eV. It stays above half of that from −0.97 to −0.03 eV. Within 1.5 eV of the Fermi level it is lowest (0.12) at the lower end of that range."]}, "run_times": {"this_property": ["Our DFT code, r²SCAN single point with density of states (8 atoms, 507 k-points, 3,456-point k-mesh for the density of states): 40 s on 4 vCPUs (AMD EPYC)."]}}